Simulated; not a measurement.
{"formula": "VMnRu2", "space_group": "P4/mmm", "property": "magnetic moments under pressure", "method": {"name": "r²SCAN, from cells of slightly less and more volume with the shape and atoms relaxed, at 0 K", "program": "dft", "known_error": "In our tests of r²SCAN on three strongly magnetic metals, the net moment's fall with pressure was within 12% of the measured one in two of them, but three times too small in YFe₂, and in 29 crystals whose d ln m/d ln V was 1 or more, another meta-GGA found no magnetic order in half, and typically differed by a factor of two in the rest."}, "notes": ["The remaining notes are on the crystal's structure and ground state.", "A non-collinear magnetic order, of which none was calculated, may be lower.", "r²SCAN can give a metal moments that are too large, or that the real one lacks, and can choose the wrong order."], "caution": "The crystal's structure or ground state is in some doubt; see the notes after the results.", "values": {"log_moment_slope_with_log_volume": 0.61, "hydrostatic_bulk_modulus_GPa": 219}, "structure": {"cell": {"a": 3.003, "c": 6.016}, "sites": [["V", "1a", 0, 0, 0], ["Mn", "1b", 0, 0, 0.5], ["Ru", "2h", 0.5, 0.5, 0.2376]], "relaxed_in": "r²SCAN", "starting_structure": "a calculated one from the Open Quantum Materials Database"}, "ground_state": {"method": "r²SCAN", "program": "dft", "energy_above_hull_meV_per_atom": 0, "magnetic_order": "antiferromagnetic"}, "notes_on_the_results": {"notes": ["With 2% less and more volume (steps of 0.02 in ln V), and the shape and atoms relaxed, in the same magnetic order, the pressure changes by +4.60 and −4.16 GPa, which is a bulk modulus of 219 GPa. Each 1% of volume changes a by 0.26% and c by 0.48%.", "The integral of the spin density's size, which is 1.12 μB per atom, changes by −1.25% when squeezed and by +1.20% when stretched, so d ln m/d ln V is 0.61.", "The remaining notes are on the crystal's structure and ground state.", "In its magnetic order, a distortion shifts atoms by up to 0.01 Å, which is averaged out in the structure that is given."]}, "run_times": {"this_property": ["r²SCAN relaxation in a fixed cell, 8 runs (16 atoms, 384 k-points, spin-polarised): from 36 s (2 steps) to 92 s (4 steps) on 16 vCPUs (Intel Xeon), summing to 9.2 min."]}}